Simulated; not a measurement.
{"material": "SnSe₂ on CdPSe₃", "family": "stacked monolayers of unlike semiconductors", "design": {"first": "CdPSe3", "second": "SnSe2"}, "what": "The band offsets of one monolayer on another. The barrier for an electron is the second sheet's conduction edge less the first's, and for a hole the first's valence edge less the second's. Where a sheet's two faces are of different elements, the one named last faces the other sheet. A polar sheet's free structure may be given either way up. No sheet's stability was tested. Structures are Cartesian, in Å.", "method": "Each free sheet is relaxed in r²SCAN+rVV10 within its structure type, after a rough relaxation in PBEsol. Its band edges against the vacuum are HSE06's, with r²SCAN's shift by spin–orbit coupling. A slightly strained common cell, relaxed in r²SCAN+rVV10, adds the dipole that joining makes. It stands for a twisted or incommensurate stack, on which the spacing and binding depend. The sheets' mixing of states and screening of each other are left out, as are excitons, and an alloy is one ordered cell. All is in VASP, without spin polarisation.", "check_against_measurements": {"summary": "No barrier for electrons was scored against a measurement in this family. Five between dichalcogenides of Mo, W or Pt were missed by 0.07 eV on average (Baranowski 2017, Li 2021, Catanzaro 2023, Zhao 2024, Zhang 2025). The one that was found for another sheet, from MoS₂ into BN, is converted from two measurements for holes that disagree (Xing 2020, Huberich 2026), and the calculation is 1.3 eV under their mean. The barrier for holes failed its check, mostly through doubtful measurements that it missed by up to 2.8 eV, as from WSe₂ into SnS₂ (Zribi 2019). It was 0.4 to 0.5 eV too small into BN from three dichalcogenides (Ulstrup 2019, Sushko 2020, Magorrian 2022), and 0.4 too large from MoSe₂ into PbI₂ (Xiao 2020). From WS₂ into GaS it is 0.97 eV, against 0.58 for stoichiometric GaS and 0.92 for a sulphur-poor film (Lu 2021). The least change below is a guess from those misses. No binding energy was checked.", "properties": {"barrier for electrons": {"bar": "unchecked", "least_change_taken_as_resolved": "0.6 eV"}}, "failed": {"barrier for holes": "an error in a change of 1.12 eV, against a bar of 0.35 and 1.07 for predicting no change, mostly through three doubtful measurements among nine"}}, "caution": "Some of these results are doubtful; see the notes after them.", "first": {"name": "CdPSe3", "formula": "CdPSe3", "structure_type": "a honeycomb of cations around pairs of P, like FePS₃", "edges_against_the_facing_vacuum_eV": {"r2SCAN": {"valence": -5.884, "conduction": -4.01}, "HSE06": {"valence": -6.225, "conduction": -3.851}, "HSE06_with_spin_orbit_shift": {"valence": -6.217, "conduction": -3.848}}, "edges_in_this_cell's_zone": ["K", "Γ"], "gap_eV": 2.368, "least_direct_gap_eV": 2.608, "vacuum_rise_from_far_to_facing_side_eV": 0.0, "before_relaxing": {"symbols": ["Cd", "Cd", "Se", "Se", "Se", "Se", "Se", "Se", "P", "P"], "cell": [[6.65399, 0.0, 0.0], [-3.326995, 5.762524, 0.0], [0.0, 0.0, 17.541777]], "positions": [[0.0, 0.0, 8.876897], [3.326995, 1.920841, 8.66488], [-1.003358, 1.968342, 7.0], [1.120682, 2.036079, 10.541777], [-1.120682, 5.647286, 7.0], [-2.124039, 3.773946, 10.541777], [1.003358, 5.715023, 10.541777], [2.124039, 3.90942, 7.0], [0.0, 3.841683, 7.637101], [0.0, 3.841683, 9.904676]]}, "relaxed": {"symbols": ["Cd", "Cd", "Se", "Se", "Se", "Se", "Se", "Se", "P", "P"], "cell": [[6.523914, 1e-06, 0.0], [-3.261958, 5.649875, 0.0], [0.0, 0.0, 17.546954]], "positions": [[0.0, 0.0, 8.832811], [3.261957, 1.883292, 8.714143], [-1.013118, 1.935481, 7.0], [1.079222, 1.973647, 10.546954], [-1.079223, 5.559521, 7.0], [-2.09234, 3.728418, 10.546954], [1.013117, 5.597686, 10.546954], [2.09234, 3.804749, 7.0], [-0.0, 3.766584, 7.644017], [-0.0, 3.766584, 9.902937]]}}, "second": {"name": "SnSe2", "formula": "SnSe2", "structure_type": "octahedra, like CdI₂", "edges_against_the_facing_vacuum_eV": {"r2SCAN": {"valence": -6.34, "conduction": -5.214}, "HSE06": {"valence": -6.574, "conduction": -5.08}, "HSE06_with_spin_orbit_shift": {"valence": -6.52, "conduction": -5.068}}, "edges_in_this_cell's_zone": ["Γ", "M"], "gap_eV": 1.452, "least_direct_gap_eV": 1.83, "vacuum_rise_from_far_to_facing_side_eV": -0.0, "before_relaxing": {"symbols": ["Se", "Sn", "Se"], "cell": [[3.7037, 0.0, 0.0], [-1.85185, 3.207498, 0.0], [0.0, 0.0, 16.922763]], "positions": [[-0.0, 2.138332, 7.0], [0.0, 0.0, 8.461381], [1.85185, 1.069166, 9.922763]]}, "relaxed": {"symbols": ["Se", "Sn", "Se"], "cell": [[3.819432, 0.0, 0.0], [-1.909716, 3.307725, 0.0], [0.0, 0.0, 17.158352]], "positions": [[-0.0, 2.20515, 7.0], [-0.0, 0.0, 8.579176], [1.909716, 1.102575, 10.158352]]}}, "alignment": "type II, with electrons in SnSe₂ and holes in CdPSe₃, 1.19 eV apart", "barriers_from_first_into_second_eV": {"electron": -1.179, "hole": 0.262}, "stack": {"principal_strains": [[0.0281, 0.0281], [-0.0259, -0.0259]], "spacing_A": 3.545, "rigid_binding_meV_per_A2": 12.35, "rise_of_second_sheet_by_the_dipole_eV": 0.04, "before_relaxing": {"symbols": ["Cd", "Cd", "Se", "Se", "Se", "Se", "Se", "Se", "P", "P", "Cd", "Cd", "Se", "Se", "Se", "Se", "Se", "Se", "P", "P", "Cd", "Cd", "Se", "Se", "Se", "Se", "Se", "Se", "P", "P", "Cd", "Cd", "Se", "Se", "Se", "Se", "Se", "Se", "P", "P", "Se", "Sn", "Se", "Se", "Sn", "Se", "Se", "Sn", "Se", "Se", "Sn", "Se", "Se", "Sn", "Se", "Se", "Sn", "Se", "Se", "Sn", "Se", "Se", "Sn", "Se", "Se", "Sn", "Se", "Se", "Sn", "Se", "Se", "Sn", "Se", "Se", "Sn", "Se", "Se", "Sn", "Se"], "cell": [[13.414369, 0.0, 0.0], [-6.707185, 11.617185, 0.0], [0.0, 0.0, 23.981306]], "positions": [[0.0, 0.0, 8.832811], [3.353593, 1.936197, 8.714143], [-1.041578, 1.989853, 7.0], [1.10954, 2.029091, 10.546954], [-1.10954, 5.7157, 7.0], [-2.151118, 3.833157, 10.546954], [1.041578, 5.754937, 10.546954], [2.151119, 3.911632, 7.0], [1e-06, 3.872395, 7.644017], [1e-06, 3.872395, 9.902937], [-3.353592, 5.808592, 8.832811], [0.0, 7.744789, 8.714143], [-4.395171, 7.798445, 7.0], [-2.244053, 7.837683, 10.546954], [-4.463132, 11.524292, 7.0], [-5.50471, 9.64175, 10.546954], [-2.312014, 11.563529, 10.546954], [-1.202474, 9.720224, 7.0], [-3.353592, 9.680988, 7.644017], [-3.353592, 9.680988, 9.902937], [6.707185, 0.0, 8.832811], [10.060777, 1.936197, 8.714143], [5.665606, 1.989853, 7.0], [7.816724, 2.029091, 10.546954], [5.597645, 5.7157, 7.0], [4.556067, 3.833157, 10.546954], [7.748763, 5.754937, 10.546954], [8.858303, 3.911632, 7.0], [6.707185, 3.872395, 7.644017], [6.707185, 3.872395, 9.902937], [3.353592, 5.808592, 8.832811], [6.707185, 7.744789, 8.714143], [2.312014, 7.798445, 7.0], [4.463132, 7.837683, 10.546954], [2.244052, 11.524292, 7.0], [1.202474, 9.64175, 10.546954], [4.395171, 11.563529, 10.546954], [5.504711, 9.720224, 7.0], [3.353593, 9.680988, 7.644017], [3.353593, 9.680988, 9.902937], [9.596871, 1.361506, 16.981306], [11.144683, 2.850889, 15.40213], [9.080934, 3.446642, 13.822954], [7.017184, 4.042395, 16.981306], [8.564996, 5.531778, 15.40213], [6.501247, 6.127531, 13.822954], [5.98531, 0.467877, 16.981306], [7.533122, 1.957259, 15.40213], [5.469373, 2.553012, 13.822954], [4.437498, 6.723284, 16.981306], [5.98531, 8.212666, 15.40213], [3.921561, 8.808419, 13.822954], [3.405624, 3.148765, 16.981306], [4.953435, 4.638148, 15.40213], [2.889686, 5.233901, 13.822954], [-4.333436, 11.191432, 16.981306], [3.921561, 1.06363, 15.40213], [1.857812, 1.659383, 13.822954], [1.857812, 9.404172, 16.981306], [3.405623, 10.893555, 15.40213], [1.341874, 11.489308, 13.822954], [0.825937, 5.829654, 16.981306], [2.373749, 7.319037, 15.40213], [0.31, 7.91479, 13.822954], [-0.205937, 2.255136, 16.981306], [1.341874, 3.744518, 15.40213], [-0.721875, 4.340271, 13.822954], [5.469372, 10.297802, 16.981306], [0.31, 0.17, 15.40213], [11.66062, 0.765753, 13.822954], [-1.753749, 8.510543, 16.981306], [-0.205938, 9.999925, 15.40213], [-2.269687, 10.595679, 13.822954], [10.628745, 4.936024, 16.981306], [-1.237812, 6.425407, 15.40213], [-3.301561, 7.02116, 13.822954], [8.049059, 7.616913, 16.981306], [-3.817498, 9.106296, 15.40213], [7.533122, 9.702049, 13.822954]]}, "relaxed": {"symbols": ["Cd", "Cd", "Se", "Se", "Se", "Se", "Se", "Se", "P", "P", "Cd", "Cd", "Se", "Se", "Se", "Se", "Se", "Se", "P", "P", "Cd", "Cd", "Se", "Se", "Se", "Se", "Se", "Se", "P", "P", "Cd", "Cd", "Se", "Se", "Se", "Se", "Se", "Se", "P", "P", "Se", "Sn", "Se", "Se", "Sn", "Se", "Se", "Sn", "Se", "Se", "Sn", "Se", "Se", "Sn", "Se", "Se", "Sn", "Se", "Se", "Sn", "Se", "Se", "Sn", "Se", "Se", "Sn", "Se", "Se", "Sn", "Se", "Se", "Sn", "Se", "Se", "Sn", "Se", "Se", "Sn", "Se"], "cell": [[13.414369, 0.0, 0.0], [-6.707185, 11.617185, 0.0], [0.0, 0.0, 24.261127]], "positions": [[-0.000989, 0.001497, 8.797346], [3.353413, 1.936311, 8.68523], [-1.026797, 2.025757, 7.003263], [1.075803, 2.061516, 10.482192], [-1.088431, 5.688038, 7.00274], [-2.125066, 3.835887, 10.487014], [1.021997, 5.720902, 10.496955], [2.111584, 3.907569, 7.00718], [-0.004009, 3.875437, 7.623171], [-0.007173, 3.875936, 9.869771], [-3.354172, 5.806318, 8.798246], [0.000963, 7.745225, 8.688965], [-4.377312, 7.833631, 7.005105], [-2.256322, 7.877939, 10.487695], [-4.440822, 11.493036, 7.00008], [-5.461447, 9.646292, 10.468106], [-2.326823, 11.545672, 10.469088], [-1.236171, 9.716166, 7.0], [-3.348773, 9.683229, 7.618088], [-3.346639, 9.685821, 9.86146], [6.708734, 0.000992, 8.798225], [10.06022, 1.936986, 8.688377], [5.680649, 2.025822, 7.004229], [7.788243, 2.05344, 10.496107], [5.622232, 5.68418, 7.003306], [4.590441, 3.848895, 10.489452], [7.74817, 5.716891, 10.482255], [8.819699, 3.904642, 7.003191], [6.707565, 3.871625, 7.624327], [6.707885, 3.871297, 9.872569], [3.35371, 5.808113, 8.798549], [6.707028, 7.743063, 8.683422], [2.324561, 7.831328, 7.001204], [4.44768, 7.854424, 10.472676], [2.267202, 11.49294, 7.007171], [1.242039, 9.640323, 10.494212], [4.378495, 11.518531, 10.491458], [5.465565, 9.717106, 7.003095], [3.352323, 9.67648, 7.622238], [3.353568, 9.674179, 9.868401], [9.594814, 1.361083, 17.249606], [11.144599, 2.853071, 15.640406], [9.083848, 3.450501, 14.021456], [7.018142, 4.04222, 17.247439], [8.565553, 5.532137, 15.638896], [6.489721, 6.133877, 14.030501], [5.986318, 0.467178, 17.251317], [7.533329, 1.956177, 15.634321], [5.472791, 2.546436, 14.026252], [4.434082, 6.723437, 17.255767], [5.983007, 8.212762, 15.651263], [3.914169, 8.820376, 14.035143], [3.405519, 3.152643, 17.252465], [4.951024, 4.638172, 15.637256], [2.892339, 5.234458, 14.021831], [-4.332705, 11.190701, 17.260525], [3.922201, 1.062319, 15.646036], [1.870335, 1.649834, 14.037934], [1.853069, 9.403763, 17.253353], [3.404985, 10.893968, 15.643445], [1.342216, 11.492426, 14.021546], [0.828044, 5.831604, 17.252862], [2.372961, 7.318027, 15.641362], [0.308311, 7.911885, 14.021895], [-0.204261, 2.258015, 17.255769], [1.342442, 3.745396, 15.642243], [-0.711142, 4.340866, 14.027681], [5.465223, 10.299688, 17.261127], [0.309095, 0.170522, 15.652581], [11.668209, 0.777454, 14.034096], [-1.751148, 8.50569, 17.255712], [-0.203894, 9.998282, 15.640742], [-2.270091, 10.580083, 14.036607], [-2.781963, 4.936532, 17.251807], [-1.236405, 6.426448, 15.639028], [-3.311068, 7.014621, 14.028143], [8.050419, 7.614847, 17.255862], [-3.81671, 9.105463, 15.650329], [7.522152, 9.703386, 14.046603]]}}, "notes_on_the_results": {"warnings": ["One barrier is too near zero for this method to settle the type of alignment."]}, "run_times": ["r²SCAN+rVV10 relaxation of a free sheet in VASP, on 5×5 k-points (10 atoms): 875 s on 16 vCPUs (AMD EPYC).", "r²SCAN and HSE06 bands of a free sheet in VASP, on 6×6 k-points (10 atoms): 151 s on 60 vCPUs (AMD EPYC).", "r²SCAN bands of a free sheet with spin–orbit coupling in VASP, on 6×6 k-points (10 atoms): 87 s on 60 vCPUs (AMD EPYC).", "r²SCAN+rVV10 relaxation of a free sheet in VASP, on 8×8 k-points (3 atoms): 211 s on 16 vCPUs (AMD EPYC).", "r²SCAN and HSE06 bands of a free sheet in VASP, on 12×12 k-points (3 atoms): 139 s on 16 vCPUs (Intel Xeon).", "r²SCAN bands of a free sheet with spin–orbit coupling in VASP, on 24×24 k-points (3 atoms): 206 s on 16 vCPUs (AMD EPYC).", "r²SCAN+rVV10 search for the stack's spacing in VASP, on 2×2 k-points (79 atoms): 1,971 s on 60 vCPUs (AMD EPYC).", "r²SCAN+rVV10 relaxation of the stack in VASP, on 2×2 k-points (79 atoms): 2,149 s on 60 vCPUs (AMD EPYC).", "r²SCAN+rVV10 energy and dipole of the stack in VASP, on 2×2 k-points (79 atoms): 758 s on 60 vCPUs (AMD EPYC).", "r²SCAN+rVV10 energy and dipole of the stack's lower sheet in VASP, on 2×2 k-points (40 atoms): 349 s on 60 vCPUs (AMD EPYC).", "r²SCAN+rVV10 energy and dipole of the stack's upper sheet in VASP, on 2×2 k-points (39 atoms): 932 s on 60 vCPUs (AMD EPYC)."]}